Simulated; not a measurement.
{"formula": "ZrNb2N", "space_group": "P4/nmm", "property": "orbital make-up of the electronic states", "method": {"name": "r²SCAN, with Löwdin's projections of the states", "program": "our DFT code", "known_error": "In our tests on 61 crystals, our DFT code and VASP agreed within 0.05 eV on a centre and 1 point on a share nine times in ten, but another choice of orbitals often changes a share by 10 to 60% of itself, and typically moves a centre by 0.1 eV, or by 0.3 for an early metal's d and 0.7 for a metal's p."}, "notes": ["Our DFT code projects the states on free atoms' orbitals, made orthogonal by Löwdin's method, and our own script averages over energy, so counts and shares are approximate.", "A shell's centre is the mean energy of the middle 80% of its filled states, over all its element's atoms, and its marks are the means around their 10% and 90% points. Its count includes its share of the bonds, so a formally empty shell has one too.", "What a shell has below the lowest energy that is counted, as in the 2s bands of N, O and F, is left out, so its count can be short.", "Energies are from the Fermi level, and states are counted down to −12 eV. A shell may have gaps between its marks, so its centre is a mean and needn't be a level. Weight in a distant band can pull a mark far out, and the centre too.", "Densities of states are of both spins, and are converged to about 5%, except beside narrow peaks and in dips. Those at the Fermi level are averaged over about 0.1 eV, so beside a steep edge they take in its tail.", "The rest of the states lies in shells that aren't named, such as most elements' outer s, or in no orbital, as between the atoms. Most metals' empty p shells aren't projected on, so their neighbours' counts and shares take in part of that weight."], "structure": {"origin_choice": 2, "cell": {"a": 3.314, "c": 11.199}, "sites": [["Zr", "2c", 0.25, 0.25, 0.0996], ["Nb", "2c", 0.25, 0.25, 0.4256], ["Nb", "2c", 0.25, 0.25, 0.7119], ["N", "2c", 0.25, 0.25, 0.9022]], "relaxed_in": "r²SCAN", "starting_structure": "a calculated one from the Alexandria database"}, "values": {"filled_shells": {"Zr 4d": {"electrons_per_atom": 2.6, "centre_eV": -3.35, "lower_mark_eV": -6.1, "upper_mark_eV": -0.4}, "Nb 4d": {"electrons_per_atom": 4.2, "centre_eV": -1.83, "lower_mark_eV": -3.7, "upper_mark_eV": -0.4}, "N 2p": {"electrons_per_atom": 4.1, "centre_eV": -5.23, "lower_mark_eV": -6.4, "upper_mark_eV": -3.5}}, "states_at_the_fermi_level_per_eV_per_atom": 0.52, "mean_states_per_eV_per_atom_in_ranges_from_the_fermi_level": {"−1.5 to 0 eV": 0.81, "−0.3 to 0 eV": 0.76, "0 to 0.3 eV": 0.73, "0 to 1.5 eV": 0.55}, "shares_at_the_fermi_level_percent": {"Nb 4d": 66, "Zr 4d": 18, "N 2p": 4, "the rest": 13}, "states_at_the_fermi_level_per_eV_per_atom_of_its_element": {"Zr 4d": 0.37, "Nb 4d": 0.69, "N 2p": 0.074}}, "ground_state": {"method": "r²SCAN", "program": "our DFT code", "energy_above_hull_meV_per_atom": 50, "magnetic_order": "none"}, "notes_on_the_results": {"notes": ["Within 1.5 eV of the Fermi level the density of states, per eV and atom and averaged over about 0.1 eV, is highest (1.31) at the lower end of that range. Within 1.5 eV of the Fermi level it is lowest (0.27) at +1.25 eV."]}, "run_times": {"this_property": ["Our DFT code, r²SCAN single point with density of states (8 atoms, 484 k-points, 2,400-point k-mesh for the density of states): 13 s on 16 vCPUs (AMD EPYC)."]}}